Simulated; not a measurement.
{"formula": "Co8Ir", "space_group": "I4/mmm", "property": "Bader charges", "method": {"name": "r²SCAN, with Bader's analysis of the density", "program": "our DFT code", "known_error": "In our tests on over 100 crystals, our DFT code's and VASP's mean charges of an element differed by 0.01 e in the median, and by about 0.3 e at most, in perchlorates, where our DFT code's match a calculation with all the electrons."}, "notes": ["Sites are numbered by element in the order of the structure's list, and are given only where an element's atoms differ by 0.05 e or more.", "A Bader charge is not an oxidation state: in a salt it's usually smaller, and in an alloy it also counts how the atoms share the space.", "Our own script averages the atoms' charges, and gives any maximum of the density on a bond between two like atoms of a non-metal or metalloid to those atoms.", "Electrons between the atoms, as in an electride, count as an atom's unless the density has a maximum there.", "The values leave out spin–orbit coupling.", "The remaining notes are on the crystal's structure and ground state.", "r²SCAN puts the magnetic metals Cr, Fe and Co too low in energy beside many of their compounds, so one that has been made can seem unstable, most of all where that element is among its competing phases.", "The magnetic orders were compared without spin–orbit coupling, which is strong on Ir, and can change which is lowest.", "r²SCAN can give a metal moments that are too large, or that the real one lacks, and can choose the wrong order."], "values": {"mean_charges_e": {"Co": 0.1, "Ir": -0.84}, "charges_of_unlike_sites_e": {"Co1": 0.14, "Co2": 0.07}, "mean_basin_volumes_Å3": {"Co": 10.7, "Ir": 16.7}}, "structure": {"cell": {"a": 7.567, "c": 3.575}, "sites": [["Co", "8h", 0.3299, 0.3299, 0], ["Co", "8i", 0.3372, 0, 0], ["Ir", "2a", 0, 0, 0]], "relaxed_in": "r²SCAN", "starting_structure": "a calculated one from the Alexandria database"}, "ground_state": {"method": "r²SCAN", "program": "our DFT code", "energy_above_hull_meV_per_atom": 14, "magnetic_order": "ferromagnetic"}, "run_times": {"this_property": ["Our DFT code, r²SCAN single point with Bader charges (9 atoms, 1,029 k-points, spin-polarised): 1.7 min on 4 vCPUs (AMD EPYC)."]}}